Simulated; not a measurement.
{"formula": "Sr2CaPd4In3", "space_group": "P-4m2", "property": "optical response and colour of a metal", "method": {"name": "r²SCAN", "program": "dft", "known_error": "In our tests on 21 metals, its reflectance near 633 nm missed the measured one by 4 percentage points in the median, but by 19 to 28 in copper, TiN and AuAl₂, and in an earlier test by 38 in VN."}, "notes": ["The spectrum is that of independent particles, without local fields or spin–orbit coupling. The free electrons' damping isn't calculated, but taken as 0.1 eV. The transitions between bands are smeared by 0.1 eV, and their lifetimes, which would smooth peaks and dips, are left out.", "A reflectance is a flat surface's at normal incidence, and the colour is that of its mirror reflection in daylight. They and ε are means over polarisations. The film is free-standing and has that mean ε, and the sunlight is AM1.5G. The sphere is far smaller than the wavelength, and a value for a range is a mean over photon energy.", "The lowest plasmon is taken as the first energy at which ε₁ rises through zero with an ε₂ under 2, or under 5 if that zero is sharp. The strongest peak of energy loss can lie far higher. Over 8 eV ε₁ often grazes zero, so the plasmon can be many eV wide, and another zero could have counted. Its energy hasn't been tested against measurement."], "values": {"unscreened_plasma_energy_of_free_electrons_eV": 4.24, "least_unscreened_plasma_energy_over_polarisations_eV": 3.92, "polarisation_of_plasmon_and_onset": "across c", "lowest_plasmon_eV": 10.17, "interband_onset_eV": null, "reflectance_percent": {"450 nm": 41, "550 nm": 59, "633 nm": 65, "650 nm": 65}, "permittivity_at_633_nm": {"ε1": -8.5, "ε2": 9.9}, "interband_ε2": {"0.5 eV": 74, "0.75 eV": 40, "1 eV": 30, "1.25 eV": 21, "1.5 eV": 14, "2 eV": 9.2, "3 eV": 7.2, "5 eV": 4.0}, "plasmonic_quality_−ε1/ε2_at_633_nm": 0.86, "colour_CIELAB": {"L*": 81, "a*": 1, "b*": 17, "C*": 17}, "sunlight_absorbed_by_an_opaque_piece_percent": 35, "daylight_through_a_10_nm_film_percent": 46, "width_of_hyperbolic_range_eV": 0.0, "absorption_of_a_small_sphere_in_water_um2_per_um3": {"400 to 700 nm": 33, "700 to 1350 nm": 5.9}, "mean_interband_ε2_from_800_to_2500_nm": 32}, "structure": {"cell": {"a": 4.695, "c": 11.1}, "sites": [["Sr", "2g", 0, 0.5, 0.2754], ["Ca", "1a", 0, 0, 0], ["Pd", "1c", 0.5, 0.5, 0.5], ["Pd", "1d", 0, 0, 0.5], ["Pd", "2g", 0, 0.5, 0.8569], ["In", "1b", 0.5, 0.5, 0], ["In", "2g", 0, 0.5, 0.6165]], "relaxed_in": "r²SCAN", "starting_structure": "a calculated one from the Alexandria database"}, "ground_state": {"method": "r²SCAN", "program": "dft", "energy_above_hull_meV_per_atom": 55, "magnetic_order": "none"}, "notes_on_the_results": {"notes": ["The free electrons' plasma energy is 4.24 eV (4.4 across c and 3.9 along c). The plasmon is given for light polarised across c, where the crystal conducts best. That polarisation's ε₁ first rises through zero at 4.52 eV, but with an ε₂ of 4.1 that is too damped to count as a plasmon. With such a loss a zero counts only if its width is under a fifth of its energy, and this one's width is 3.45 eV. The lowest zero that is sharp, or has little loss, is the plasmon at 10.17 eV.", "For light polarised across c, the ε₂ of the transitions between bands is already over 1 at 0.3 eV, the lowest energy that is looked at, so no onset is given. A clear window, in which it stays under 1 just above the plasmon, is looked for only where the plasmon lies under 5 eV.", "At 633 nm, depending on the polarisation, it reflects 61% across c and 71% along c, a contrast of 9 points by the unrounded values.", "The absorption of a small sphere of it in water has no strong, clear peak between 0.5 and 5 eV, but rises to 106 μm² per μm³ by 5 eV. The sphere's plasmon needs ε₁ near −3.5 and a small ε₂.", "From 6.12 eV to 6.71 eV, ε₁ is negative for one polarisation and positive for another, and that is the widest of several such stretches. But to count as hyperbolic it has to be larger in size than ε₂ in both, and no such range is 0.05 eV wide. Within that stretch it comes nearest at 6.20 eV, where ε is −0.35 + 3.2i across c and 0.28 + 2.1i along c."]}, "run_times": {"this_property": ["r²SCAN single point with independent-particle optics (10 atoms, 256 k-points, 128-point k-mesh for the optics, 179 bands, k·p interpolation between the k-points): 2.4 min on 4 vCPUs (AMD EPYC)."]}}